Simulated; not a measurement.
{"title": "Ga(C₂H₅)₃(g) → Ga(C₂H₅)₂* + C₂H₅*, at two bonded surface atoms (bare In and bare As) on InAs(110)", "sort": "dissociative adsorption", "process": "epitaxy on InAs from the vapour, or its doping, pretreatment or contamination", "equation": "Ga(C₂H₅)₃(g) → Ga(C₂H₅)₂* + C₂H₅*", "surface": "InAs(110): unreconstructed, and the face of cleavage rather than the usual one of growth. It is clean. The site is two bonded surface atoms (In and As), which are bare. In the equation, * marks a group on the surface.", "molecules": ["triethylgallium"], "series": [{"series": "dissociative adsorption, as the reaction changes (crystal: InAs; face: (110); cover of the other sites: none; at two bonded surface atoms (bare In and bare As))", "what_changes": "the reaction", "here": "Ga(C₂H₅)₃(g) → Ga(C₂H₅)₂* + C₂H₅*"}, {"series": "dissociative adsorption, as the crystal changes (reaction: Ga(C₂H₅)₃(g) → Ga(C₂H₅)₂* + C₂H₅*; face: (110); cover of the other sites: none; site: two bonded surface atoms)", "what_changes": "the crystal", "here": "InAs, at two bonded surface atoms (bare In and bare As)"}, {"series": "dissociative adsorption, as the face changes (reaction: Ga(C₂H₅)₃(g) → Ga(C₂H₅)₂* + C₂H₅*; crystal: InAs; cover of the other sites: none)", "what_changes": "the face", "here": "(110), at two bonded surface atoms (bare In and bare As)"}], "method": {"slab": "The slab has 5 atomic layers, and was built at the bulk's r²SCAN+rVV10 lattice constants. Its lowest layer is held, as is the underside's ending of H. The top's reconstruction and cover were chosen, and weren't tested against others. For this record DFT relaxed all but the 24 held atoms of the slab's 72 (In₃₀As₃₀H₁₂), in a periodic cell of 12.90 by 12.17 Å at 90° (1.57 nm²) that is 27.5 Å high.", "dft": "Plane-wave PAW DFT in our DFT code, with a cutoff of 510 eV (around which the plane waves fade out), a 2×2 mesh of k-points shifted from Γ by 0.5 and 0.5 of a step, Gaussian smearing of 0.02 eV and a dipole correction. Each gas is one molecule in a box, at the same cutoff. Structures were converged on r²SCAN+rVV10's own forces, to 0.03 eV/Å unless a doubt says otherwise, by our optimiser, in which a learned potential only chooses the next point. Each energy is then a single point with a search for lower electronic states, magnetic ones included. The values in HSE06-D3(BJ), rev-vdW-DF2, RPBE and ωB97M-V are such single points on r²SCAN+rVV10's structures, and not those methods' own minima or saddles. RPBE has no dispersion term, so can put a state that dispersion binds, as it does a large adsorbed molecule, far too high.", "search": "Paths were searched with the potential PET-MAD (PET-MAD-S 1.6, learned from r²SCAN without spin), with D3(BJ) added. From 2 choices of reacting atoms it relaxed 112 poses with the bonds half made, tried to climb from 16 of them to saddles, and drove the bonds from 10 other starts, and found 14 paths, repeats included. The choices were of these sorts: Ga(C₂H₅)₂ goes to the In atom and C₂H₅ to the As atom; Ga(C₂H₅)₂ goes to the As atom and C₂H₅ to the In atom. 6 of the lowest paths were then tried in DFT. The record gives one that runs downhill from the gas if there is one, and otherwise the lowest, preferring those without side reactions. Each saddle has a negative curvature in DFT, and was followed down on both sides. A lower path, or another reaction altogether, may exist. Any barrier between the gas and the path's start wasn't searched for in DFT.", "zero_point_terms": "They are harmonic, from the vibrations of 20 atoms at and around the reacting bonds, with all the others held. Each is for r²SCAN+rVV10's own states, and needn't suit a method whose value is between others. None is given for a value whose free molecule isn't wholly among those atoms.", "warnings": "The optimiser's points go through the program's interface for dynamics, which can warn of a trajectory's energy whenever the search jumps to an unrelated structure. A real change of electronic state at a given structure shows against its single point, and is then listed as a doubt."}, "known_errors": ["This sort of step missed our check against measurements. Against 3 measured activation energies of hydrides' and HCl's sticking on Si(001) and Ge(001), with zero-point terms added and the lowest of our mechanisms for each, r²SCAN+rVV10 was off by 0.33 eV on average (98% of their mean size), and too low in each. On the same structures the error was 0.26 eV (77%) in HSE06-D3(BJ), 0.21 eV (62%) in rev-vdW-DF2, 0.19 eV (57%) in RPBE. An apparent activation energy of sticking is only a rough measure of the saddle's energy from the gas.", "In 94 random steps of this kind, a second search with two to four times the tries found a path more than 0.1 eV lower, or one with no barrier, in 6, where barriers averaged 1.0 eV. Six slower ones hadn't ended, and neither search can find a mechanism that wasn't among its routes.", "On our structures, mostly of non-metals, VASP's single points repeated 133 of r²SCAN+rVV10's barriers to 0.008 eV on average (1% of their mean size), and 159 reaction energies to 0.012 eV (1%). A finer k-mesh moved such values by under 0.01 eV on average (under 1%), and by 0.17 eV at most.", "Energies are electronic ones, extrapolated to no smearing, with no zero-point, thermal or entropy terms and no spin–orbit coupling. They hold for this slab and coverage, and the slab's size wasn't varied for this case."], "doubts": ["Some of these results are doubtful; see the notes after them."], "reacting_bonds": {"site_and_mechanism": "Ga(C₂H₅)₂ goes to the As atom and C₂H₅ to the In atom", "bonds_to_form": ["Ga73–As4", "C74–In8"], "bonds_to_break": ["Ga73–C74"]}, "outcome": "One saddle was found on the path.", "values": [{"quantity": "barrier", "definition": "The energy of the saddle less that of the adsorbed complex. The path itself starts 0.46 eV above the latter, and no barrier between those two was calculated.", "eV": {"r²SCAN+rVV10": 0.49, "HSE06-D3(BJ)": 0.52, "rev-vdW-DF2": 0.51, "RPBE": 0.5, "ωB97M-V": 0.48}, "agreement": "The slab's 4 methods with dispersion span 0.04 eV, or 8% of r²SCAN+rVV10's value.", "zero_point_term_to_add_eV": {"r²SCAN+rVV10": 0.01}}, {"quantity": "saddle's energy from the gas", "definition": "The energy of the saddle less that of the reactants apart. It's negative where the saddle lies below the gas's level.", "eV": {"r²SCAN+rVV10": -0.87, "HSE06-D3(BJ)": -1.02, "rev-vdW-DF2": -0.58, "RPBE": 0.66, "ωB97M-V": -0.88}, "agreement": "The slab's 4 methods with dispersion agree on the sign, and span 0.44 eV, or 51% of r²SCAN+rVV10's value. RPBE, without dispersion, has the opposite sign to r²SCAN+rVV10."}, {"quantity": "reverse barrier", "definition": "The energy of the saddle less that of the path's end.", "eV": {"r²SCAN+rVV10": 0.51, "HSE06-D3(BJ)": 0.62, "rev-vdW-DF2": 0.54, "RPBE": 0.54, "ωB97M-V": 0.6}, "agreement": "The slab's 4 methods with dispersion span 0.11 eV, or 22% of r²SCAN+rVV10's value.", "zero_point_term_to_add_eV": {"r²SCAN+rVV10": 0.0}}, {"quantity": "largest rise", "definition": "Each method's own largest rise from one state to a later one, between the reactants and the products, among the states that it calculated. In r²SCAN+rVV10 it's from the adsorbed complex to the saddle.", "eV": {"r²SCAN+rVV10": 0.49, "HSE06-D3(BJ)": 0.52, "rev-vdW-DF2": 0.51, "RPBE": 0.66, "ωB97M-V": 0.48}, "agreement": "The slab's 4 methods with dispersion span 0.04 eV, or 8% of r²SCAN+rVV10's value.", "zero_point_term_to_add_eV": {"r²SCAN+rVV10": 0.01}}, {"quantity": "adsorption energy", "definition": "The energy of the adsorbed complex less that of the reactants apart. It's negative where the gas binds, before it reacts. Only places near the reacting sites were searched.", "eV": {"r²SCAN+rVV10": -1.36, "HSE06-D3(BJ)": -1.54, "rev-vdW-DF2": -1.09, "RPBE": 0.16, "ωB97M-V": -1.36}, "agreement": "The slab's 4 methods with dispersion agree on the sign, and span 0.45 eV, or 33% of r²SCAN+rVV10's value. RPBE, without dispersion, has the opposite sign to r²SCAN+rVV10."}, {"quantity": "reaction energy", "definition": "The energy of the path's end less that of the reactants apart. It's negative where the step releases energy. The product is the minimum in which this path ends, and may not be the lowest.", "eV": {"r²SCAN+rVV10": -1.38, "HSE06-D3(BJ)": -1.64, "rev-vdW-DF2": -1.12, "RPBE": 0.12, "ωB97M-V": -1.48}, "agreement": "The slab's 4 methods with dispersion agree on the sign, and span 0.52 eV, or 38% of r²SCAN+rVV10's value. RPBE, without dispersion, has the opposite sign to r²SCAN+rVV10."}], "rate_constants": {"about": "log₁₀ of rates in s⁻¹ over one saddle at one site, by harmonic transition-state theory. Each takes its method's energies, and r²SCAN+rVV10's quantum vibrations of the atoms that the zero-point terms cover, with those under 50 cm⁻¹ raised to that. The spread is that of the methods with dispersion. It isn't the whole error, since tunnelling, other paths, anharmonic motion and the other atoms' entropy are left out. None is given where a barrier is too low for the theory, or from a molecule that the method binds by under 3kT. They haven't been checked against measurements, and aren't rates of growth or etching.", "tables": [{"of": "From the adsorbed complex over the saddle. The molecule can desorb instead, so this doesn't rank gases by how readily they react.", "rates": [{"celsius": 400, "log10_per_second": {"r²SCAN+rVV10": 8.2, "HSE06-D3(BJ)": 8.0, "rev-vdW-DF2": 8.0, "RPBE": null, "ωB97M-V": 8.2}, "spread_in_decades": 0.2}, {"celsius": 550, "log10_per_second": {"r²SCAN+rVV10": 8.9, "HSE06-D3(BJ)": 8.7, "rev-vdW-DF2": 8.7, "RPBE": null, "ωB97M-V": 8.9}, "spread_in_decades": 0.2}, {"celsius": 700, "log10_per_second": {"r²SCAN+rVV10": 9.3, "HSE06-D3(BJ)": 9.2, "rev-vdW-DF2": 9.2, "RPBE": null, "ωB97M-V": 9.4}, "spread_in_decades": 0.2}]}, {"of": "Backwards from the path's end over the saddle.", "rates": [{"celsius": 400, "log10_per_second": {"r²SCAN+rVV10": 8.0, "HSE06-D3(BJ)": 7.1, "rev-vdW-DF2": 7.7, "RPBE": 7.8, "ωB97M-V": 7.3}, "spread_in_decades": 0.9}, {"celsius": 550, "log10_per_second": {"r²SCAN+rVV10": 8.7, "HSE06-D3(BJ)": 8.0, "rev-vdW-DF2": 8.4, "RPBE": 8.5, "ωB97M-V": 8.1}, "spread_in_decades": 0.7}, {"celsius": 700, "log10_per_second": {"r²SCAN+rVV10": 9.2, "HSE06-D3(BJ)": 8.6, "rev-vdW-DF2": 9.0, "RPBE": 9.0, "ωB97M-V": 8.7}, "spread_in_decades": 0.6}]}]}, "states": {"about": "All of these are r²SCAN+rVV10's, unless a key names another method. An atom's number is its place in the cell, and a bonded neighbour is any atom within about 1.3 times the sum of the covalent radii, which at a saddle can be a mere contact. Energies count from the surface before the step, with any arriving gas far away. An imaginary wavenumber is from DFT's curvature along a direction that the optimiser's model gave, so its size is a lower limit. A slab's gap and edges are those of the whole thin slab at its k-points, surface states and underside included, so they aren't the material's own. Those points omit Γ, so they can overstate even the slab's gap, and serve only to compare states. Where a molecule has no bound empty level, its LUMO is a state of its box. The dipole is the whole cell's, and is positive where its positive end is on top.", "in_order": [{"state": "the surface before the step", "is": "a minimum", "bonded_neighbours_Å": {"As4": "In7 2.61, In8 2.61, In16 2.65", "In8": "As20 2.60, As5 2.61, As4 2.61"}, "bader_charges_e": {"As4": -0.68, "In8": 0.74}, "gap_eV": {"r²SCAN+rVV10": 1.79, "HSE06-D3(BJ)": 2.13}, "band_edges_from_the_vacuum_eV": {"r²SCAN+rVV10": {"highest_filled": -5.36, "lowest_empty": -3.57}, "HSE06-D3(BJ)": {"highest_filled": -5.51, "lowest_empty": -3.38}}, "dipole_e_Å": 0.12}, {"state": "the arriving gas", "is": "a molecule of GaC₆H₁₅", "lengths_Å": {"Ga73–C74": 1.97}, "bonded_neighbours_Å": {"Ga73": "C81 1.97, C74 1.97, C88 1.97", "C74": "H79 1.09, H80 1.10, C75 1.53, Ga73 1.97"}, "bader_charges_e": {"Ga73": 1.27, "C74": -0.36}, "homo_lumo_gap_eV": {"r²SCAN+rVV10": 4.66, "HSE06-D3(BJ)": 5.38}}, {"state": "the adsorbed complex", "is": "a minimum off the path, the lowest that was found with the gas whole, which may lie at another site", "energy_eV": -1.36, "lengths_Å": {"Ga73–C74": 1.99, "Ga73–As4": 2.62, "H86–In2": 2.35}, "bonded_neighbours_Å": {"In2": "As14 2.62, As10 2.63, As11 2.63", "As4": "In8 2.61, In7 2.61, In16 2.65, Ga73 2.62", "Ga73": "C74 1.99, C88 1.99, C81 2.04, As4 2.62", "C74": "H80 1.10, H79 1.10, C75 1.53, Ga73 1.99", "H86": "C81 1.10"}, "bader_charges_e": {"In2": 0.83, "As4": -0.8, "Ga73": 1.22, "C74": -0.34, "H86": -0.07, "sum over the atoms from the gas": -0.15}, "gap_eV": {"r²SCAN+rVV10": 1.84, "HSE06-D3(BJ)": 2.2}, "dipole_e_Å": 0.15}, {"state": "the path's start", "is": "a minimum", "energy_eV": -0.9, "lengths_Å": {"Ga73–As4": 2.71, "C74–In8": 2.62, "Ga73–C74": 2.13}, "other_bonds_since_the_reactants": "In8–Ga73 formed"}, {"state": "the saddle", "is": "a saddle", "energy_eV": -0.87, "lengths_Å": {"Ga73–As4": 2.54, "C74–In8": 2.36, "Ga73–C74": 2.43}, "angles_deg": {"C74–Ga73–As4": 106, "Ga73–C74–In8": 75}, "imaginary_wavenumber_per_cm": 43, "bonded_neighbours_Å": {"As4": "Ga73 2.54, In7 2.61, In16 2.64, In8 2.70", "In8": "C74 2.36, As20 2.63, As5 2.65, As4 2.70, Ga73 2.93", "Ga73": "C81 1.96, C88 1.98, C74 2.43, As4 2.54, In8 2.93", "C74": "H79 1.10, H80 1.10, C75 1.53, In8 2.36, Ga73 2.43"}, "bader_charges_e": {"As4": -0.9, "In8": 0.88, "Ga73": 1.18, "C74": -0.42, "sum over the atoms from the gas": -0.01}, "gap_eV": {"r²SCAN+rVV10": 1.82, "HSE06-D3(BJ)": 2.17}, "dipole_e_Å": 0.47}, {"state": "the path's end", "is": "a minimum", "energy_eV": -1.38, "lengths_Å": {"Ga73–As4": 2.41, "C74–In8": 2.19, "Ga73–C74": 5.27}, "bonded_neighbours_Å": {"As4": "Ga73 2.41, In7 2.62, In16 2.67, In8 2.75", "In8": "C74 2.19, As5 2.64, As20 2.66, As4 2.75", "Ga73": "C88 1.97, C81 1.97, As4 2.41", "C74": "H79 1.09, H80 1.09, C75 1.52, In8 2.19"}, "bader_charges_e": {"As4": -0.86, "In8": 0.94, "Ga73": 1.09, "C74": -0.3, "sum over the atoms from the gas": -0.04}, "gap_eV": {"r²SCAN+rVV10": 1.83, "HSE06-D3(BJ)": 2.19}, "dipole_e_Å": 0.45}]}, "structures": {"about": "Positions in Å of the reacting groups and the atoms that hold them, with the vacuum along +z. The slab is periodic in its plane, so two bonded atoms may be printed a cell apart. The minima and saddles are r²SCAN+rVV10's.", "the path's start": "As4 2.10 4.20 16.19; As5 6.43 4.22 16.27; In7 -0.04 5.56 15.57; In8 4.29 5.67 15.78; In16 2.19 2.92 13.87; As20 4.29 7.49 13.89; Ga73 2.96 5.51 18.39; C74 4.18 7.19 17.91; C75 5.65 7.18 18.33; H76 5.91 8.08 18.90; H77 5.90 6.31 18.93; H78 6.31 7.17 17.46; H79 3.99 7.91 17.10; H80 3.58 7.64 18.72; C81 3.97 4.18 19.43; C82 4.16 4.65 20.88; H83 4.72 3.92 21.47; H84 4.71 5.59 20.93; H85 3.20 4.81 21.38; H86 3.41 3.24 19.41; H87 4.94 3.98 18.96; C88 1.17 6.15 18.96; C89 0.61 7.39 18.27; H90 -0.42 7.62 18.55; H91 1.22 8.28 18.47; H92 0.63 7.31 17.17; H93 0.48 5.31 18.87; H94 1.25 6.35 20.04", "the saddle": "As4 2.10 4.26 16.08; As5 6.42 4.24 16.27; In7 -0.08 5.58 15.54; In8 4.30 5.80 15.92; In16 2.20 2.86 13.84; As20 4.30 7.49 13.90; Ga73 2.76 5.21 18.34; C74 4.23 7.09 17.89; C75 5.66 7.12 18.41; H76 5.80 7.90 19.16; H77 5.95 6.17 18.85; H78 6.37 7.33 17.60; H79 3.98 8.01 17.33; H80 3.54 7.18 18.74; C81 3.96 4.05 19.38; C82 4.15 4.58 20.81; H83 4.82 3.94 21.39; H84 4.58 5.58 20.82; H85 3.20 4.63 21.34; H86 3.52 3.06 19.39; H87 4.92 3.96 18.86; C88 1.10 6.08 18.97; C89 0.69 7.38 18.28; H90 -0.31 7.70 18.57; H91 1.38 8.19 18.50; H92 0.69 7.30 17.18; H93 0.32 5.32 18.88; H94 1.23 6.26 20.05", "the path's end": "As4 2.21 4.49 15.99; As5 6.48 4.20 16.30; In7 -0.15 5.55 15.55; In8 4.53 5.97 16.15; In16 2.17 2.95 13.81; As20 4.32 7.44 13.93; Ga73 2.09 2.48 17.33; C74 4.38 7.18 17.97; C75 5.70 7.18 18.75; H76 5.63 7.79 19.66; H77 6.00 6.18 19.05; H78 6.51 7.61 18.15; H79 4.09 8.19 17.67; H80 3.57 6.77 18.57; C81 3.85 1.84 17.94; C82 4.33 2.67 19.14; H83 5.32 2.36 19.47; H84 4.39 3.73 18.88; H85 3.65 2.58 19.99; H86 3.77 0.78 18.22; H87 4.57 1.93 17.13; C88 0.35 1.76 17.91; C89 -0.16 2.51 19.15; H90 -1.13 2.12 19.48; H91 0.53 2.42 19.99; H92 -0.30 3.58 18.94; H93 -0.39 1.86 17.11; H94 0.48 0.70 18.15"}, "notes_on_the_results": {"doubts": ["The path's start lies 0.46 eV above the adsorbed complex. No path up to it was converged, so a higher saddle may lie there. Or a much easier way may start from that complex.", "Another proposed path, which might be lower, came to nothing in DFT. The path has a hump, at which no saddle was found."]}, "run_times": ["relaxations with the learned potential PET-MAD and D3(BJ) (72 atoms): 22 s on 8 vCPUs (AMD EPYC).", "search for the step's paths with the learned potential PET-MAD and D3(BJ) (94 atoms): 1,922 s on 16 vCPUs (AMD EPYC).", "r²SCAN+rVV10 relaxation in our DFT code, with the learned potential PET-MAD choosing the steps, 4 runs (72 to 94 atoms): 62 to 326 s each on 16 vCPUs (AMD EPYC, Intel Xeon).", "r²SCAN+rVV10 single point in our DFT code, with a search for lower electronic states, 7 runs (72 to 94 atoms): 103 to 332 s each on 16 vCPUs (AMD EPYC, AMD EPYC 9755, Intel Xeon 6975P-C).", "r²SCAN+rVV10 relaxation of a molecule in our DFT code, with the learned potential PET-MAD choosing the steps (22 atoms): 70 s on 8 vCPUs (AMD EPYC).", "r²SCAN+rVV10 single point of a molecule in our DFT code, with a search for lower electronic states (22 atoms): 33 s on 8 vCPUs (AMD EPYC).", "r²SCAN+rVV10 search for saddles and their ends in our DFT code, with the learned potential PET-MAD choosing the steps (94 atoms): 5,080 s on 16 vCPUs (AMD EPYC).", "rev-vdW-DF2 single point of a molecule in our DFT code, with a search for lower electronic states (22 atoms): 21 s on 8 vCPUs (AMD EPYC).", "RPBE single point of a molecule in our DFT code, with a search for lower electronic states (22 atoms): 14 s on 8 vCPUs (AMD EPYC).", "HSE06-D3(BJ) single point of a molecule in our DFT code, with a search for lower electronic states (22 atoms): 16 s on one H200.", "ωB97M-V single point of a molecule in our DFT code, with a search for lower electronic states (22 atoms): 17 s on one H200.", "rev-vdW-DF2 single point in our DFT code, with a search for lower electronic states (72 atoms): 68 s on 16 vCPUs (AMD EPYC).", "RPBE single point in our DFT code, with a search for lower electronic states (72 atoms): 62 s on 16 vCPUs (AMD EPYC).", "HSE06-D3(BJ) single point in our DFT code, with a search for lower electronic states (72 atoms): 30 s on one H200.", "ωB97M-V single point in our DFT code, with a search for lower electronic states (72 atoms): 80 s on one H200.", "rev-vdW-DF2 single points on 3 structures in our DFT code, with a search for lower electronic states (94 atoms): 650 s on 16 vCPUs (Intel Xeon).", "RPBE single points on 3 structures in our DFT code, with a search for lower electronic states (94 atoms): 472 s on 16 vCPUs (Intel Xeon 6975P-C).", "HSE06-D3(BJ) single points on 3 structures in our DFT code, with a search for lower electronic states (94 atoms): 88 s on one H100.", "ωB97M-V single points on 3 structures in our DFT code, with a search for lower electronic states (94 atoms): 259 s on one H100.", "r²SCAN+rVV10 force constants by finite differences in our DFT code, 4 runs (72 to 94 atoms): 476 to 3,998 s each on 16 vCPUs (AMD EPYC, Intel Xeon, Intel Xeon 6975P-C).", "r²SCAN+rVV10 force constants by finite differences in our DFT code (22 atoms): 732 s on 8 vCPUs (AMD EPYC)."]}